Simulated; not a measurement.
{"material": "HfO2 with Sn on 3.12% of the cation sites and uncompensated vacancies on 1.56% of the O sites, stress-free", "series": ["HfO2 with 1 Sn on cation sites and n uncompensated anion vacancies, in a cell of 32 formula units, stress-free: the number n changes", "HfO2 with 1 X on cation sites and 1 uncompensated anion vacancy, in a cell of 32 formula units, stress-free: the element X changes", "HfO2 with n Sn on cation sites and 1 uncompensated anion vacancy, in a cell of 32 formula units, stress-free: the number n changes"], "method": "Plane-wave PAW DFT in our DFT code, with static nuclei, in a neutral periodic cell of 32 formula units, Hf31SnO63. Structures were searched with the learned potential PET-MAD, which also proposed the steps, and relaxed on r²SCAN+rVV10's forces at the k-point (¼, ¼, ¼). Values in r²SCAN, PBEsol and LDA are each relaxed again in that functional, on its own lattice, and HSE06's are single points on the r²SCAN+rVV10 structures. Energies, gaps and charges are taken on four k-points that include Γ, after a search for lower electronic states, which also tries spin in the main method, and in the others if the gap is narrow. A gap is between the last filled and the first empty level there, a defect's included. The smooth cutoff is centred at 570 eV, or 510 eV in HSE06. The cell's edges are free and its angles held. The polar phase's long axis is a, its polar and spacer layers alternate along b, and its polar axis is c. Space groups are those of the pure oxides. The starting state was tested for a plateau by relaxing its atoms further, towards 0.001 eV/Å, and then its cell if they moved, and any fall of over 0.5 meV per formula unit was kept. The reversed states and any minimum on a route weren't tested so. The cations are in one fixed quasi-random arrangement. Coordinations are Hoppe's effective ones, with their weighted bond lengths. The dopants' and vacancies' sites aren't searched again in the reversed state, so it can differ in energy. Uniform reversal is a climbing elastic band on which the rows of anions along c are held in step, as is the ions' net shift along a and b. The atoms are otherwise free. A barrier is its top over the starting state. That top wasn't tested for a second unstable direction, so a lower way may lie beside it. The polarisation is half the charge that a reversal moves along c, by Berry phases. Those phases, and the images' and the reversed state's energies, are at (¼, ¼, ¼). The steepest slope is the field along c at which the band's own path would run downhill throughout. Nothing is relaxed in a field, so it only estimates the intrinsic coercive field. Real films switch by nuclei and moving walls, at lower fields. The free path holds no atoms, and its barrier depends on the cell's size. It was searched with PET-MAD, on which its way between the saddles rests. The other methods have only the saddle that is highest in the main one.", "known_errors": ["The checks against measurements give mean differences, for r²SCAN+rVV10 unless another method is named. Our marks were set beforehand. A value's is in brackets, and changes between compositions or stresses have to be within 50% of their size, with 80% going the right way.", "The polarisation by the tetragonal route, against spontaneous ones inferred from Y-doped HfO2 films: 12% off on 3 values (mark 20%). This met our marks.", "That polarisation, against √3 times the remanent one of (111) HfO2 films with Ce, Y or Zr: 2.1 times as large on 5 values (mark 20%); the changes are 46% off; 2 of 2 go the right way. This missed our marks. A remanent value counts only the part of a film that is polar and switches.", "The steepest slope of a uniform reversal's energy against its polarisation, on the route where it's least, against the coercive fields along c of (111) HfO2 films with Ce, Y or Zr: 7.7 times as large on 5 values (mark 50%). This missed our marks. Films switch by nuclei and moving walls.", "Barriers have no measured values. Other dopants weren't checked, nor the effects of vacancies or strain.", "VASP's r²SCAN+rVV10 differs by 4% on 22 barriers (of 74 meV per formula unit on average).", "In undoped crystals, on 24 barriers (of 106 meV per formula unit on average), the differences from the RPA are 5% for r²SCAN+rVV10, 7% for r²SCAN, 5% for PBEsol, 9% for LDA and 12% for HSE06.", "The free path is searched twice, the second time harder, and the lower sound one is kept. ", "Our DFT code warns that the Berry phases' mesh is coarse, but 2×2×4 k-points changed 15 polarisations by 0.3% at most.", "Another quasi-random arrangement of the dopants changed 48 uniform barriers by 11% on average, and 37 meV per formula unit at most."], "starting_state": {"r²SCAN+rVV10": {"a_b_c_A": [5.241, 5.009, 5.053], "volume_per_cation_site_A3": 33.17, "by_element": {"Sn": {"coordination": 5.4, "bond_A": 2.284, "bader_charge_e": 1.46}, "Hf": {"coordination": 6.7, "bond_A": 2.128, "bader_charge_e": 2.73}, "O": {"coordination": 3.4, "bond_A": 2.13, "bader_charge_e": -1.36}}, "mean_anion_shifts_from_fluorite_A": {"tetragonal_along_a": 0.352, "polar_along_c": 0.281, "antipolar_along_c": 0.286}}, "gap_eV": {"r²SCAN+rVV10": 3.19, "HSE06": 3.87}}, "uniform_reversal": {"by the tetragonal structure": {"motion": "The threefold oxygens go back through their fluorite sites, and the same layers end polar.", "barrier_meV_per_formula_unit": {"r²SCAN+rVV10": 76.1, "r²SCAN": 74.0, "PBEsol": 71.3, "LDA": 70.5, "HSE06": 69.3}, "polarisation_uC_per_cm2": {"r²SCAN+rVV10": 49.9, "r²SCAN": 47.9, "PBEsol": 50.1, "LDA": 52.6}, "steepest_slope_as_a_field_there_and_back_MV_per_cm": {"r²SCAN+rVV10": [15.9, 12.4], "r²SCAN": [15.8, 11.9], "PBEsol": [15.0, 12.7], "LDA": [15.4, 12.2]}, "reversed_state's_energy_meV_per_formula_unit": {"r²SCAN+rVV10": 29.6, "r²SCAN": 28.9, "PBEsol": 28.3, "LDA": 29.5}, "r²SCAN+rVV10": {"tetragonal_minimum": "yes", "anions'_mean_travel_against_the_cations_A": 0.526, "effective_charge_of_an_anion_over_that_travel_e": -2.0, "images": {"charge_switched_uC_per_cm2": [0.0, 5.8, 11.9, 18.2, 25.3, 34.0, 42.9, 58.4, 72.0, 79.8, 87.4, 94.2, 99.8], "energy_meV_per_formula_unit": [0.0, 7.1, 24.8, 45.0, 59.5, 64.3, 63.3, 68.8, 76.1, 71.0, 54.8, 37.7, 29.6], "largest_force_left_eV_per_A": 0.08}}, "top": {"r²SCAN+rVV10": {"a_b_c_A": [5.215, 5.053, 5.056], "volume_per_cation_site_A3": 33.31, "by_element": {"Sn": {"coordination": 4.6, "bond_A": 2.212, "bader_charge_e": 1.45}, "Hf": {"coordination": 6.3, "bond_A": 2.12, "bader_charge_e": 2.73}, "O": {"coordination": 3.2, "bond_A": 2.123, "bader_charge_e": -1.37}}, "mean_anion_shifts_from_fluorite_A": {"tetragonal_along_a": 0.307, "polar_along_c": -0.094, "antipolar_along_c": -0.081}}, "gap_eV": {"r²SCAN+rVV10": 3.48, "HSE06": 4.21}}}, "with the layers changing roles": {"motion": "The spacer layers turn polar as the polar ones turn into spacers. Halfway is the Pbcn structure, or the tetragonal one where the antipolar shift vanishes.", "barrier_meV_per_formula_unit": {"r²SCAN+rVV10": 90.7, "r²SCAN": 65.1, "PBEsol": 89.1, "LDA": 131.1, "HSE06": 49.1}, "HSE06_along_the_band": {"about": "The r²SCAN+rVV10 top is image 9, where the start is 0. HSE06 was run on each inner image whose r²SCAN+rVV10 energy over the start is positive and exceeds 80% of HSE06's at that top, and its highest counts as its top. Its own path wasn't relaxed.", "energy_by_image_meV_per_formula_unit": {"2": 30.7, "3": 44.7, "4": 40.9, "5": 18.6, "6": 1.5, "7": 16.5, "8": 36.6, "9": 49.1, "10": 47.7}}, "another_way": "In r²SCAN+rVV10 this band keeps an antipolar shift halfway, as the Pbcn structure does. A second band to the same state, begun by the tetragonal structure, has a barrier of 82.7 meV per formula unit. So this route's other values aren't for the lowest way to that state.", "polarisation_uC_per_cm2": {"r²SCAN+rVV10": 51.6, "r²SCAN": 49.3, "PBEsol": 51.8, "LDA": 54.6}, "steepest_slope_as_a_field_there_and_back_MV_per_cm": {"r²SCAN+rVV10": [16.3, 14.0], "r²SCAN": [15.6, 16.5], "PBEsol": [15.7, 13.4], "LDA": [20.9, 18.0]}, "reversed_state's_energy_meV_per_formula_unit": {"r²SCAN+rVV10": 20.2, "r²SCAN": 19.3, "PBEsol": 19.7, "LDA": 21.2}, "antipolar_shift_near_halfway_A": {"r²SCAN+rVV10": 0.4, "r²SCAN": 0.4, "PBEsol": 0.4, "LDA": 0.35}, "r²SCAN+rVV10": {"anions'_mean_travel_against_the_cations_A": 0.555, "effective_charge_of_an_anion_over_that_travel_e": -1.95, "images": {"charge_switched_uC_per_cm2": [0.0, 9.9, 21.0, 30.6, 38.5, 46.6, 51.1, 55.8, 61.1, 66.4, 79.6, 92.6, 103.1], "energy_meV_per_formula_unit": [0.0, 15.0, 51.1, 77.3, 85.2, 76.1, 67.8, 75.3, 86.6, 90.8, 72.4, 35.5, 20.2], "largest_force_left_eV_per_A": 0.07}}, "top": {"r²SCAN+rVV10": {"a_b_c_A": [5.499, 4.993, 5.119], "volume_per_cation_site_A3": 35.14, "by_element": {"Sn": {"coordination": 4.8, "bond_A": 2.215, "bader_charge_e": 1.48}, "Hf": {"coordination": 5.8, "bond_A": 2.083, "bader_charge_e": 2.73}, "O": {"coordination": 2.9, "bond_A": 2.086, "bader_charge_e": -1.37}}, "mean_anion_shifts_from_fluorite_A": {"tetragonal_along_a": 0.479, "polar_along_c": -0.087, "antipolar_along_c": 0.313}}, "gap_eV": {"r²SCAN+rVV10": 3.51, "HSE06": 4.2}}}, "across the cation planes": {"motion": "The threefold oxygens go on through a plane of cations, by the Pbcm structure. That moves charge the opposite way to the other two routes.", "barrier_meV_per_formula_unit": {"r²SCAN+rVV10": 156.4, "r²SCAN": 169.1, "PBEsol": 158.3, "LDA": 154.3, "HSE06": 187.3}, "polarisation_uC_per_cm2": {"r²SCAN+rVV10": 67.5, "r²SCAN": 68.8, "PBEsol": 67.1, "LDA": 66.7}, "steepest_slope_as_a_field_there_and_back_MV_per_cm": {"r²SCAN+rVV10": [16.1, 16.1], "r²SCAN": [18.5, 17.2], "PBEsol": [16.9, 16.4], "LDA": [16.6, 16.5]}, "reversed_state's_energy_meV_per_formula_unit": {"r²SCAN+rVV10": 0.0, "r²SCAN": 0.0, "PBEsol": -0.1, "LDA": -0.1}, "r²SCAN+rVV10": {"anions'_mean_travel_against_the_cations_A": 0.682, "effective_charge_of_an_anion_over_that_travel_e": -2.08, "images": {"charge_switched_uC_per_cm2": [0.0, 8.1, 19.8, 34.4, 50.6, 67.4, 84.2, 100.4, 115.1, 126.8, 134.9], "energy_meV_per_formula_unit": [0.0, 10.4, 43.5, 92.3, 137.6, 156.2, 137.5, 92.3, 43.6, 10.4, 0.0], "largest_force_left_eV_per_A": 0.03}}, "top": {"r²SCAN+rVV10": {"a_b_c_A": [5.264, 4.962, 4.953], "volume_per_cation_site_A3": 32.34, "by_element": {"Sn": {"coordination": 5.0, "bond_A": 2.254, "bader_charge_e": 1.47}, "Hf": {"coordination": 6.1, "bond_A": 2.111, "bader_charge_e": 2.71}, "O": {"coordination": 3.1, "bond_A": 2.1, "bader_charge_e": -1.36}}, "mean_anion_shifts_from_fluorite_A": {"tetragonal_along_a": 0.362, "polar_along_c": 0.609, "antipolar_along_c": 0.609}}, "gap_eV": {"r²SCAN+rVV10": 3.4, "HSE06": 4.07}}}}, "easiest_uniform_route": {"r²SCAN+rVV10": "by the tetragonal structure", "r²SCAN": "with the layers changing roles", "PBEsol": "by the tetragonal structure", "LDA": "by the tetragonal structure", "HSE06": "with the layers changing roles", "note": "r²SCAN+rVV10 counts the second band with the layers changing roles. The other methods have only the first bands."}, "lowest_free_path_found": {"search": "PET-MAD relaxed 14 paths, towards 3 reversed states. The one that was kept, by its r²SCAN+rVV10 top, began as the route across the cation planes, taken by single rows of oxygen. It has 6 high summits in PET-MAD, of which r²SCAN+rVV10 refined 1. No path began from the second, lower band with the layers changing roles, which might have led to a lower one.", "barrier_meV_per_formula_unit": {"r²SCAN+rVV10": 58.6, "r²SCAN": 63.8, "PBEsol": 57.3, "LDA": 56.4}, "PET-MAD": {"deepest_well_on_the_way_under_both_polar_states_meV_per_formula_unit": 8}, "r²SCAN+rVV10": {"barrier_eV_per_cell": 1.88, "barrier_over_the_lowest_uniform_one": 0.77, "rows_of_oxygen_at_the_top": {"under a fifth of the way": 5, "on their way": 3, "over four fifths of the way": 0}}, "top": {"r²SCAN+rVV10": {"a_b_c_A": [5.225, 4.98, 5.05], "volume_per_cation_site_A3": 32.85, "by_element": {"Sn": {"coordination": 5.0, "bond_A": 2.264, "bader_charge_e": 1.46}, "Hf": {"coordination": 6.6, "bond_A": 2.128, "bader_charge_e": 2.72}, "O": {"coordination": 3.4, "bond_A": 2.126, "bader_charge_e": -1.36}}, "mean_anion_shifts_from_fluorite_A": {"tetragonal_along_a": 0.343, "polar_along_c": 0.449, "antipolar_along_c": 0.463}}, "gap_eV": {"r²SCAN+rVV10": 3.17, "HSE06": 3.85}}}, "changes": {"from": "HfO2 with Sn on 3.12% of the cation sites, stress-free", "the barrier to uniform reversal by the tetragonal structure, in meV per formula unit": {"r²SCAN+rVV10": -7.7, "r²SCAN": -8.5, "PBEsol": -5.6, "LDA": -5.2, "HSE06": -7.8, "methods_agree_on_the_sign": "yes"}, "the barrier to uniform reversal with the layers changing roles, in meV per formula unit": {"r²SCAN+rVV10": 9.3, "r²SCAN": 10.4, "PBEsol": 9.4, "LDA": 8.5, "HSE06": 8.1, "methods_agree_on_the_sign": "yes"}, "the barrier to uniform reversal across the cation planes, in meV per formula unit": {"r²SCAN+rVV10": -10.7, "r²SCAN": -12.3, "PBEsol": -11.4, "LDA": -11.1, "HSE06": -11.6, "methods_agree_on_the_sign": "yes"}, "the barrier on the lowest free path found, in meV per formula unit": {"r²SCAN+rVV10": -2.1, "PBEsol": -2.3, "LDA": -2.7, "methods_agree_on_the_sign": "too close to tell"}, "the polarisation that reverses by the tetragonal structure, in μC/cm²": {"r²SCAN+rVV10": -3.5, "r²SCAN": -3.3, "PBEsol": -3.6, "LDA": -3.6, "methods_agree_on_the_sign": "yes"}, "the polarisation that reverses across the cation planes, in μC/cm²": {"r²SCAN+rVV10": -1.2, "PBEsol": -1.3, "LDA": -1.3, "methods_agree_on_the_sign": "yes"}}, "r²SCAN+rVV10_structure_at_the_top_by_the_tetragonal_structure": {"cell_A": [[10.43, 0.0, 0.0], [0.0, 10.106, 0.0], [0.0, 0.0, 10.112]], "fractional_positions": {"Sn": "0.9762 0.9760 0.9967", "Hf": "0.9941 0.0055 0.5286; 0.0054 0.2374 0.2651; 0.0094 0.2449 0.7805; 0.9955 0.5035 0.0247; 0.9948 0.4962 0.5172; 0.0024 0.7537 0.2702; 0.0156 0.7396 0.7670; 0.2543 0.0035 0.2728; 0.2624 0.0069 0.7792; 0.2449 0.2475 0.0277; 0.2395 0.2483 0.5263; 0.2502 0.5045 0.2758; 0.2604 0.5064 0.7806; 0.2448 0.7504 0.0273; 0.2441 0.7522 0.5231; 0.4987 0.0025 0.0289; 0.4917 0.0048 0.5256; 0.5032 0.2469 0.2787; 0.5059 0.2539 0.7761; 0.4935 0.5044 0.0311; 0.4898 0.5019 0.5239; 0.5063 0.7442 0.2837; 0.5115 0.7482 0.7764; 0.7564 0.9977 0.2763; 0.7457 0.0131 0.7672; 0.7397 0.2432 0.0253; 0.7459 0.2517 0.5203; 0.7601 0.4971 0.2757; 0.7605 0.5061 0.7744; 0.7381 0.7392 0.0335; 0.7520 0.7501 0.5279", "O": "0.1556 0.1349 0.1617; 0.0999 0.1183 0.4008; 0.1460 0.1158 0.6509; 0.1058 0.1146 0.9046; 0.0889 0.3675 0.1298; 0.1555 0.3662 0.3824; 0.0833 0.3569 0.6268; 0.1643 0.3592 0.8763; 0.1438 0.6240 0.1484; 0.0999 0.6210 0.3970; 0.1506 0.6209 0.6512; 0.1084 0.6146 0.8988; 0.0928 0.8716 0.1290; 0.1590 0.8621 0.3750; 0.0901 0.8599 0.6225; 0.1690 0.8546 0.8684; 0.4007 0.1379 0.1449; 0.3505 0.1335 0.3972; 0.3966 0.1395 0.6467; 0.3555 0.1409 0.8966; 0.3367 0.3961 0.1283; 0.4055 0.3884 0.3807; 0.3342 0.3931 0.6295; 0.4140 0.3974 0.8795; 0.3951 0.6408 0.1467; 0.3509 0.6327 0.3956; 0.4023 0.6395 0.6454; 0.3572 0.6412 0.8961; 0.3397 0.8967 0.1252; 0.4077 0.8864 0.3837; 0.3397 0.8935 0.6292; 0.4207 0.8963 0.8774; 0.6485 0.1108 0.1462; 0.6016 0.1191 0.3965; 0.6436 0.1319 0.6451; 0.6009 0.1233 0.8963; 0.5869 0.3584 0.1322; 0.6539 0.3671 0.3841; 0.5893 0.3773 0.6388; 0.6640 0.3703 0.8857; 0.6415 0.6112 0.1571; 0.6035 0.6224 0.4094; 0.6542 0.6358 0.6596; 0.6053 0.6247 0.9070; 0.5885 0.8593 0.1379; 0.6570 0.8671 0.3922; 0.5963 0.8828 0.6462; 0.6776 0.8748 0.8956; 0.8998 0.1158 0.1406; 0.8511 0.1323 0.3945; 0.8946 0.1356 0.6452; 0.8469 0.1500 0.8841; 0.8401 0.3800 0.1273; 0.9075 0.3826 0.3751; 0.8333 0.3966 0.6212; 0.9181 0.4038 0.8682; 0.8941 0.6226 0.1486; 0.8503 0.6312 0.3969; 0.9042 0.6305 0.6427; 0.8583 0.6540 0.8926; 0.8393 0.8636 0.1511; 0.9068 0.8848 0.3917; 0.8484 0.8835 0.6514"}}, "run_times": ["tighter r²SCAN+rVV10 relaxations of the phases in our DFT code, 5 runs (95 atoms): 67 to 192 s each on 8 vCPUs (AMD EPYC, Intel Xeon).", "one route's r²SCAN+rVV10 relaxations and elastic bands in our DFT code, with starts and steps from PET-MAD, 4 runs (95 atoms): 808 to 2,282 s each on 8 vCPUs (AMD EPYC).", "a search for paths with PET-MAD, and its r²SCAN+rVV10 saddles in our DFT code, 2 runs (95 atoms): 884 to 1,104 s each on 16 vCPUs (AMD EPYC).", "r²SCAN+rVV10 single points in our DFT code, with a search for lower electronic states and Bader charges (95 atoms): 1,481 s on 8 vCPUs (AMD EPYC).", "the phases, bands and saddle relaxed again in r²SCAN, in our DFT code, with steps from PET-MAD (95 atoms): 2,045 s on 8 vCPUs (AMD EPYC).", "tighter r²SCAN relaxations of the phases in our DFT code (95 atoms): 412 s on 8 vCPUs (AMD EPYC).", "r²SCAN single points in our DFT code, with a search for lower electronic states (95 atoms): 620 s on 8 vCPUs (AMD EPYC).", "the phases, bands and saddle relaxed again in PBEsol, in our DFT code, with steps from PET-MAD (95 atoms): 1,356 s on 8 vCPUs (AMD EPYC).", "tighter PBEsol relaxations of the phases in our DFT code (95 atoms): 200 s on 8 vCPUs (AMD EPYC).", "PBEsol single points in our DFT code, with a search for lower electronic states (95 atoms): 178 s on 8 vCPUs (AMD EPYC).", "the phases, bands and saddle relaxed again in LDA, in our DFT code, with steps from PET-MAD (95 atoms): 1,899 s on 8 vCPUs (Intel Xeon).", "tighter LDA relaxations of the phases in our DFT code (95 atoms): 171 s on 8 vCPUs (AMD EPYC).", "LDA single points in our DFT code, with a search for lower electronic states (95 atoms): 164 s on 8 vCPUs (AMD EPYC).", "HSE06 single points in our DFT code, with a search for lower electronic states, 2 runs (95 atoms): 84 s each on one H100.", "r²SCAN+rVV10 single points in our DFT code, with a search for lower electronic states and Berry phases (95 atoms): 2,035 s on 16 vCPUs (AMD EPYC).", "r²SCAN single points in our DFT code, with a search for lower electronic states and Berry phases (95 atoms): 2,268 s on 8 vCPUs (AMD EPYC).", "PBEsol single points in our DFT code, with a search for lower electronic states and Berry phases (95 atoms): 516 s on 8 vCPUs (AMD EPYC).", "LDA single points in our DFT code, with a search for lower electronic states and Berry phases (95 atoms): 432 s on 8 vCPUs (AMD EPYC).", "r²SCAN+rVV10 single points in our DFT code, with a search for lower electronic states (95 atoms): 168 s on 16 vCPUs (Intel Xeon)."]}